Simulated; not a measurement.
{"formula": "PdTeS", "space_group": "P3m1", "property": "plasma frequency and Fermi velocity", "method": {"name": "r²SCAN+rVV10", "program": "The DFT code and BoltzTraP2 26.3.1", "known_error": "In our tests on 28 metals, its plasma frequencies missed the measured ones by 13% in the median and were mostly too high, most of all in the magnets Fe and FeSn, at 1.7 and 2.6 times the measured."}, "notes": ["BoltzTraP2 interpolated the bands from 885 irreducible k-points. The sums over the Fermi surface are at 300 K, without spin–orbit coupling. The plasma frequency is Drude's, unscreened. All electrons are taken to have one mean free path λ, which isn't calculated. Correlations that make electrons heavier are left out."], "structure": {"cell": {"a": 3.82, "c": 4.837}, "sites": [["Pd", "1a", 0, 0, 0], ["Te", "1b", "1/3", "2/3", 0.2992], ["S", "1c", "2/3", "1/3", 0.7559]], "relaxed_in": "r²SCAN+rVV10", "starting_structure": "a calculated one from the Alexandria database"}, "values": {"plasma_frequency_eV": 4.4, "rms_fermi_velocity_1e5_m_per_s": 6.2, "resistivity_times_mean_free_path_1e-16_ohm_m2": 16.7, "lowest_plasma_frequency_eV": 4.07, "highest_plasma_frequency_eV": 4.55, "resistivity_times_mean_free_path_along_best_axis_1e-16_ohm_m2": 16.0, "resistivity_times_mean_free_path_along_worst_axis_1e-16_ohm_m2": 18.5}, "ground_state": {"method": "r²SCAN+rVV10", "program": "dft", "energy_above_hull_meV_per_atom": 54, "magnetic_order": "none"}, "notes_on_the_results": {"notes": ["The plasma frequency is 4.55 eV in the ab plane and 4.07 along c, with a root mean square of 4.40. On their own k-mesh, these sums have 0.39 states per eV and atom at the Fermi level.", "The resistivity times λ is 16.0 × 10⁻¹⁶ Ω m² in the ab plane and 18.5 along c, with a harmonic mean of 16.7."]}, "run_times": {"this_property": ["r²SCAN+rVV10 single point with band energies, 4 runs (3 atoms, 800 k-points): from 6 s (bands at 131 k-points) to 17 s (bands at 320 k-points) on 4 vCPUs, summing to 36 s.", "r²SCAN+rVV10 single point with band energies (3 atoms, 800 k-points, bands at 885 k-points): 8 s on 16 vCPUs (Intel Xeon).", "BoltzTraP2, band interpolation and Boltzmann transport, 3 runs (3 atoms, 3 bands): from 7 s (131 irreducible k-points) to 10 s (885 irreducible k-points) on 4 vCPUs (AMD EPYC), summing to 24 s.", "Together these used 6.1 vCPU-minutes."]}}